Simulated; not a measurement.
{"formula": "MnInVF6", "space_group": "C2", "property": "relaxed structure and formation energy", "method": {"name": "r²SCAN+U (U = 1.7 eV on Mn and 1 eV on V)", "program": "dft", "known_error": "On oxides and halides with a U in our tests, it missed measured formation enthalpies by 0.03 eV per atom and volumes by 1% on average. Its competing phases and elements may have used any of our builds. Put on one zero, their energies agreed within 0.13 meV per atom in nine of ten, but about one magnetic run in fifty ended in another state."}, "notes": ["A learned potential took the relaxation's first steps, and DFT finished it. No distortion of lower symmetry was looked for, except any that an order of spins or orbitals brings, so the crystal may be unstable against one.", "The hull is built from a list of measured and predicted phases of these elements, in the same method. Most of those were relaxed by a learned potential and then loosely by DFT, which in a few left the potential's cell as it was.", "The energies of the metals with a U, and of O₂, F₂ and Cl₂, each have a shift that is fitted to measured formation enthalpies.", "In our tests on fluorides of Cr and Co, the method favoured the metal's higher valence by about 0.2 eV per metal atom, which bears on the energy above the hull.", "A label such as F1 counts that element's sites, in the structure's order.", "The formation energy is relative to Mn's fitted energy, tetragonal In, V's fitted energy and F₂'s fitted energy.", "Our list of phases has no other structure of this formula, so none was compared.", "In our tests on five chlorides and bromides, the gap in r²SCAN with a U was up to 1.5 eV too narrow. We have tested no fluoride, whose gap may be several eV too narrow.", "r²SCAN+U can choose the wrong magnetic order, or give one to a crystal that really has none.", "With a U, an order of the d orbitals can distort a crystal far more than it really does."], "caution": "Some of these results are doubtful; see the notes after them.", "values": {"formation_energy_eV_per_atom": -2.773, "energy_above_hull_meV_per_atom": 53, "band_gap_eV": 1.6, "gap_is_direct": true, "least_direct_gap_eV": 1.6, "density_g_per_cm3": 3.66, "volume_Å3_per_atom": 16.87, "magnetic_order": "ferromagnetic", "kind_of_order_is_decided_in_this_method": false, "net_moment_μB_per_formula_unit": 7.0, "dimensions_of_bonding": 3, "is_polar": true, "nearest_neighbours_Å": {"V–F": 1.91, "Mn–F": 2.11, "In–F": 2.66}, "neighbours": {"Mn": "6 F (2 at 2.11, 2 at 2.13 and 2 at 2.14 Å) [MnF₆ octahedron, angles 73 to 98°]", "In": "6 F (2 at 2.66, 2 at 2.77 and 2 at 2.85 Å) [InF₆ octahedron, angles 80 to 104°]", "V": "6 F (2 at 1.91, 2 at 1.95 and 2 at 2.00 Å) [VF₆ octahedron, angles 81 to 97°]", "F1": "1 V at 1.95 Å, 1 Mn at 2.13 Å (V–F–Mn 103°) and 1 In at 2.77 Å", "F2": "1 V at 1.91 Å, 1 Mn at 2.14 Å (V–F–Mn 103°) and 1 In at 2.85 Å", "F3": "1 V at 2.00 Å, 1 Mn at 2.11 Å (V–F–Mn 101°) and 1 In at 2.66 Å"}, "shortest_distances_of_other_pairs_Å": {"Mn–V": 3.17}, "lowest_mixture_of_other_formulas": [{"formula": "InVF4", "space_group": "C2/c", "share_of_atoms": 0.667, "formation_energy_eV_per_atom": -2.761, "structure_is_from": "Alexandria"}, {"formula": "MnF2", "space_group": "P4_2/mnm", "share_of_atoms": 0.333, "formation_energy_eV_per_atom": -2.953, "structure_is_from": "the Materials Project"}], "energy_above_that_mixture_meV_per_atom": 53}, "structure": {"cell": {"a": 5.537, "b": 9.489, "c": 5.779, "beta": 90.11}, "sites": [["Mn", "2a", 0, 0, 0], ["In", "2b", 0, 0.6805, 0.5], ["V", "2a", 0, 0.3372, 0], ["F", "4c", 0.1251, 0.1809, 0.1823], ["F", "4c", 0.1704, 0.4703, 0.1881], ["F", "4c", 0.201, 0.8519, 0.1922]], "relaxed_in": "r²SCAN+U (U = 1.7 eV on Mn and 1 eV on V)", "before_relaxation": {"source": "a calculated one from the Alexandria database", "space_group": "P312", "cell": {"a": 5.58, "c": 5.892}, "sites": [["Mn", "1a", 0, 0, 0], ["In", "1d", "1/3", "2/3", 0.5], ["V", "1e", "2/3", "1/3", 0], ["F", "6l", 0.3561, 0.0504, 0.1858]]}}, "notes_on_the_results": {"notes": ["The crystal's relaxation began in space group P312 with 9 atoms in the primitive cell, and didn't keep that symmetry.", "Through its 6 F, Mn shares edges with 3 V, and corners with 6 In. Through its 6 F, In shares corners with 6 Mn and 6 V. Through its 6 F, V shares edges with 3 Mn, and corners with 6 In.", "The magnetic order is undecided, since the lowest states are too close to rank with confidence.", "The gap depends on the order: in r²SCAN+U and on the same k-points, another state, with opposed spins and no net moment, has a gap that is 0.13 eV wider.", "Occupations of the d shells' natural orbitals, out of 1 for each spin, with U = 1.7 eV on Mn and 1 eV on V: Mn, majority 1.00 × 3, 0.99 × 2 and minority 0.07 × 2, 0.03, 0.02 × 2; V, majority 0.99 × 2, 0.23, 0.18, 0.13 and minority 0.19, 0.17, 0.09, 0.07, 0.06.", "The electrons with a U may settle in several states, and this is the lowest that a search found in this cell. The orbitals with a U have less symmetry than the starting structure, and the atoms were free to follow.", "The band gap is direct, at the zone-boundary point k = (0, 1, 0.5). Both edges of the gap belong to the majority spin. Here k is in the reciprocal axes of the conventional cell."]}, "run_times": {"relaxation_and_ground_state": ["The learned potential PET-OMat, first guess at the structure, which DFT may not use (9 atoms): 11 s on 4 vCPUs (AMD EPYC).", "r²SCAN+U single point (9 atoms, 4×4×4 k-mesh, spin-polarised): 24 s on 4 vCPUs (AMD EPYC).", "r²SCAN+U search for the lowest filling of the orbitals, 3 runs (9 atoms, 3×3×3 k-mesh, spin-polarised, light settings): 27 s to 2.4 min each on 4 vCPUs (AMD EPYC), summing to 3.7 min.", "r²SCAN+U single point, 18 runs (spin-polarised): from 14 s (9 atoms, 4×4×4 k-mesh, light settings) to 35 s (18 atoms, 24 k-points, light settings) on 4 vCPUs (AMD EPYC), summing to 6.9 min.", "r²SCAN+U single point, 3 runs (spin-polarised, light settings): from 14 s (18 atoms, 32 k-points) to 21 s (36 atoms, 16 k-points) on 16 vCPUs (AMD EPYC), summing to 52 s.", "r²SCAN+U relaxation (9 atoms, 4×4×4 k-mesh, spin-polarised, 16 steps): 2.5 min on 4 vCPUs (AMD EPYC).", "r²SCAN+U relaxation, 6 runs (spin-polarised): from 19 s (9 atoms, 60 k-points, 8 steps) to 3.1 min (36 atoms, 72 k-points, 3 steps) on 16 vCPUs (AMD EPYC), summing to 5.5 min.", "r²SCAN+U single point with band energies, 3 runs (9 atoms, 288 k-points, spin-polarised): from 17 s (bands at 15 k-points) to 24 s (bands at 135 k-points) on 16 vCPUs (AMD EPYC), summing to 60 s.", "Together these used 2.9 vCPU-hours."]}}